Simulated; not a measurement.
{"formula": "NiF2", "space_group": "P4_2/mnm", "property": "sound speeds, the Debye temperature, and rough estimates of the thermal conductivity", "method": {"name": "Christoffel's equation for sound, starting from the crystal as relaxed in AM05", "program": "VASP 6.6.1", "run_in": "AM05", "by_quantity": ["Debye temperature, longitudinal speed of sound, transverse speed of sound: AM05, from the elastic constants"], "in_general": "The elastic constants, from strained cells in the ground state's own method, give the speeds and the Debye temperature. Cahill's model gives the conductivity of a glass, and Slack's formula a rough one for the crystal, with no scattering calculated and the anharmonicity guessed from Poisson's ratio. In our test on 51 measured crystals, with r²SCAN's elastic constants, Slack's was typically off by a factor of 2.6, either way. The ground state's own program gives the stresses. Our own scripts fit the elastic constants to them, and apply the published formulas."}, "values": {"longitudinal_sound_speed_of_a_polycrystal_in_km/s": 5.99, "shear_sound_speed_of_a_polycrystal_in_km/s": 2.96, "Debye_mean_of_the_sound_speeds_in_km/s": 3.24, "highest_sound_speed_in_any_direction_in_km/s": 6.68, "lowest_sound_speed_in_any_direction_in_km/s": 1.92, "acoustic_impedance_of_a_polycrystal_in_MRayl": 29.2, "Debye_temperature_from_the_elastic_constants_in_K": 434, "least_lattice_thermal_conductivity_at_300_K_by_Cahill's_model_in_W/(m_K)": 1.13, "lattice_thermal_conductivity_at_300_K_by_Slack's_formula_in_W/(m_K)": 4.3}, "structure": {"cell": {"a": 4.654, "c": 3.045}, "sites": [["Ni", "2a", 0, 0, 0], ["F", "4f", 0.3029, 0.3029, 0]], "relaxed_in": "AM05", "starting_structure": "a measured one from the Crystallography Open Database"}, "notes_on_the_results": {"notes": ["Sound, from the elastic constants by VASP's AM05: in a polycrystal 5.99 km/s lengthwise and 2.96 in shear, from a bulk modulus of 118 GPa, a shear modulus of 42.5 GPa and a density of 4.87 g/cm³. Its acoustic impedance is 29.2 MRayl.", "The three waves' speeds in km/s are 5.40, 4.37 and 2.90 along a; 6.52, 2.90 and 2.90 along c. Over all directions they range from 1.92 to 6.68.", "Debye temperature: 434 K, from a mean speed of 3.24 km/s, which is over the single crystal's directions and weights the slowest waves most.", "Cahill's model gives 1.13 W/(m K) at 300 K for the conductivity that its lattice would have as a glass, which is roughly the least that it could have.", "Slack's formula gives 4.3 W/(m K) at 300 K, for 6 atoms in the primitive cell and a Grüneisen parameter of 2.05, which is only guessed from Poisson's ratio, 0.34. No scattering of phonons was calculated."]}, "run_times": {"this_calculation": ["The learned potential PET-OMat, finite-difference Hessian to precondition DFT's relaxation, 5 runs (6 atoms): 9 to 10 s each on 4 vCPUs (Intel Xeon), summing to 47 s.", "VASP, AM05 relaxation in a fixed cell for the elastic constants, 5 runs (6 atoms, 784 k-points, spin-polarised): from 58 s (2 steps) to 7.3 min (4 steps) on 16 vCPUs, summing to 19 min.", "Together these used 5.1 vCPU-hours."]}}